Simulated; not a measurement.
{"formula": "PbSnTe2", "space_group": "R-3m", "property": "vacancy", "of": {"defect": "Pb vacancy", "charge": 0}, "method": {"name": "r²SCAN+rVV10 supercell, relaxed in a fixed cell", "program": "dft", "known_error": "In 25 pure metals the vacancy's energy was 0.3 eV from the measured one on average and up to 1.1 eV off, and five vacancies other than O's in compounds with a gap were 0.2 to 1.1 eV too low; no alloy or metallic compound was checked, and of magnetic compounds only two oxides, whose O vacancies were 0.3 and 0.9 eV too high."}, "notes": ["It is in a supercell of 64 atoms that repeats every 12.8 Å.", "In the compound the chemical potential of Pb is at most its element's, and wherever it is lower, the vacancy costs less by as much.", "This functional tends to spread holes that may really be localised, with a distortion and a deep level, and no starting structure was made to localise a single one.", "Only the neutral defect was calculated, though in a crystal with a gap a charged one may cost less.", "The values leave out spin–orbit coupling.", "The remaining notes are on the crystal's structure and ground state.", "Without spin–orbit coupling, the gap in r²SCAN+rVV10 of a compound of Pb, Bi or Po can be far wider than the real one, as it is in PbTe and Bi₂Te₃.", "With spin–orbit coupling a gap in r²SCAN+rVV10 is usually too narrow, so it needn't be nearer the real one than the gap without."], "caution": "Some of these results are doubtful; see the notes after them.", "values": {"formation_energy_with_its_atom_put_in_its_element_eV": 1.12, "the_same_with_no_atom_moved_eV": 1.33, "element_as": "fcc Pb (space group Fm-3m)", "change_of_net_moment_muB": 0.0}, "structure": {"cell": {"a": 4.534, "c": 22.218}, "sites": [["Pb", "3a", 0, 0, 0], ["Sn", "3b", 0, 0, 0.5], ["Te", "6c", 0, 0, 0.2473]], "relaxed_in": "r²SCAN+rVV10", "starting_structure": "a calculated one from the Materials Project"}, "ground_state": {"method": "r²SCAN+rVV10", "program": "dft", "energy_above_hull_meV_per_atom": 5, "magnetic_order": "none"}, "notes_on_the_results": {"notes": ["Relaxing moves the nearest atoms: 6 Te by under 0.01 Å.", "The crystal's gap in r²SCAN+rVV10 is 0.52 eV, and the vacancy leaves 2.0 holes in the valence band or near it. Electrons or holes crowd the band of so small a cell, and an estimate of that, 0.52 eV, has been taken off the energy. Even so, the vacancy's energy can lie 0.5 eV from a lone one's.", "A learned potential (PET-OMat) gave DFT its first guess, and found no other low minimum by pushing the atoms around this vacancy. Two further starting structures for DFT had a new bond between two of the vacancy's anions. Those gave no clearly lower form."]}, "run_times": {"this_property": ["The learned potential PET-OMat, relaxations of a supercell with a vacancy (63 atoms, 1 defect position): 31 s on 16 vCPUs (AMD EPYC).", "r²SCAN+rVV10 relaxation in a fixed cell, 4 runs (4 k-points): from 22 s (64 atoms, 4 steps) to 71 s (63 atoms, 9 steps) on 16 vCPUs (AMD EPYC), summing to 3.0 min.", "r²SCAN+rVV10 single point, 8 runs (63 atoms): from 21 s (4 k-points) to 52 s (3×3×3 k-mesh) on 16 vCPUs (AMD EPYC), summing to 5.4 min.", "r²SCAN+rVV10 single point, 2 runs (4 atoms): 6 s (64 k-points) and 13 s (432 k-points) on 4 vCPUs (AMD EPYC).", "Together these used 2.4 vCPU-hours.", "Its runs, timed or not, include those on the perfect crystal, but not any shared ones behind its element's energy."]}}